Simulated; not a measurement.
{"formula": "YIn8", "space_group": "I4/mmm", "property": "optical response and colour of a metal", "method": {"name": "r²SCAN", "program": "dft", "known_error": "In our tests on 21 metals, its reflectance near 633 nm missed the measured one by 4 percentage points in the median, but by 19 to 28 in copper, TiN and AuAl₂, and in an earlier test by 38 in VN."}, "notes": ["The spectrum is that of independent particles, without local fields or spin–orbit coupling. The free electrons' damping isn't calculated, but taken as 0.1 eV. The transitions between bands are smeared by 0.1 eV, and their lifetimes, which would smooth peaks and dips, are left out.", "A reflectance is a flat surface's at normal incidence, and the colour is that of its mirror reflection in daylight. They and ε are means over polarisations. The film is free-standing and has that mean ε, and the sunlight is AM1.5G. The sphere is far smaller than the wavelength, and a value for a range is a mean over photon energy.", "The lowest plasmon is taken as the first energy at which ε₁ rises through zero with an ε₂ under 2, or under 5 if that zero is sharp. The strongest peak of energy loss can lie far higher. Over 8 eV ε₁ often grazes zero, so the plasmon can be many eV wide, and another zero could have counted. Its energy hasn't been tested against measurement."], "values": {"unscreened_plasma_energy_of_free_electrons_eV": 5.62, "least_unscreened_plasma_energy_over_polarisations_eV": 5.23, "polarisation_of_plasmon_and_onset": "none, as they are those of the mean ε", "lowest_plasmon_eV": 11.43, "interband_onset_eV": null, "reflectance_percent": {"450 nm": 84, "550 nm": 86, "633 nm": 85, "650 nm": 85}, "permittivity_at_633_nm": {"ε1": -38, "ε2": 24}, "interband_ε2": {"0.5 eV": 208, "0.75 eV": 133, "1 eV": 92, "1.25 eV": 74, "1.5 eV": 49, "2 eV": 23, "3 eV": 7.5, "5 eV": 2.1}, "plasmonic_quality_−ε1/ε2_at_633_nm": 1.5, "colour_CIELAB": {"L*": 94, "a*": -1, "b*": 1, "C*": 1}, "sunlight_absorbed_by_an_opaque_piece_percent": 15, "daylight_through_a_10_nm_film_percent": 13, "width_of_hyperbolic_range_eV": 0.0, "absorption_of_a_small_sphere_in_water_um2_per_um3": {"400 to 700 nm": 5.5, "700 to 1350 nm": 1.4}, "mean_interband_ε2_from_800_to_2500_nm": 103}, "structure": {"cell": {"a": 10.042, "c": 4.583}, "sites": [["Y", "2a", 0, 0, 0], ["In", "8h", 0.3301, 0.3301, 0], ["In", "8i", 0.3355, 0, 0]], "relaxed_in": "r²SCAN", "starting_structure": "a calculated one from the Alexandria database"}, "ground_state": {"method": "r²SCAN", "program": "dft", "energy_above_hull_meV_per_atom": 92, "magnetic_order": "none"}, "notes_on_the_results": {"notes": ["The free electrons' plasma energy is 5.62 eV (5.8 across c and 5.2 along c). With the transitions between bands, the lowest plasmon lies at 11.43 eV, where the mean ε₁ rises through zero and ε₂, with the free electrons' part, is 0.12.", "The mean ε₂ of the transitions between bands is already over 1 at 0.3 eV, the lowest energy that is looked at, so no onset is given. A clear window, in which it stays under 1 just above the plasmon, is looked for only where the plasmon lies under 5 eV.", "The absorption of a small sphere of it in water has no strong, clear peak between 0.5 and 5 eV, but rises to 97 μm² per μm³ by 5 eV. The sphere's plasmon needs ε₁ near −3.5 and a small ε₂."]}, "run_times": {"this_property": ["r²SCAN single point with independent-particle optics (9 atoms, 320 k-points, 80-point k-mesh for the optics, 130 bands, k·p interpolation between the k-points): 88 s on 4 vCPUs (Intel Xeon)."]}}